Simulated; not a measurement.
{"formula": "LaGaSi", "space_group": "P6_3/mmc", "property": "plasma frequency and Fermi velocity", "method": {"name": "r²SCAN", "program": "The DFT code and BoltzTraP2 26.3.1", "known_error": "In our tests on 28 metals, its plasma frequencies missed the measured ones by 13% in the median and were mostly too high, most of all in the magnets Fe and FeSn, at 1.7 and 2.6 times the measured."}, "notes": ["BoltzTraP2 interpolated the bands from 480 irreducible k-points. The sums over the Fermi surface are at 300 K, without spin–orbit coupling. The plasma frequency is Drude's, unscreened. All electrons are taken to have one mean free path λ, which isn't calculated. Correlations that make electrons heavier are left out."], "caution": "The crystal's structure or ground state is in some doubt; see the notes after the results.", "values": {"plasma_frequency_eV": 2.96, "rms_fermi_velocity_1e5_m_per_s": 5.52, "resistivity_times_mean_free_path_1e-16_ohm_m2": 32.3, "lowest_plasma_frequency_eV": 2.53, "highest_plasma_frequency_eV": 3.16, "resistivity_times_mean_free_path_along_best_axis_1e-16_ohm_m2": 28.9, "resistivity_times_mean_free_path_along_worst_axis_1e-16_ohm_m2": 42.4}, "structure": {"cell": {"a": 4.169, "c": 17.926}, "sites": [["La", "2a", 0, 0, 0], ["La", "2b", 0, 0, 0.25], ["Ga", "4f", "1/3", "2/3", 0.1288], ["Si", "4f", "1/3", "2/3", 0.6215]], "relaxed_in": "r²SCAN", "starting_structure": "a calculated one from the Alexandria database"}, "ground_state": {"method": "r²SCAN", "program": "dft", "energy_above_hull_meV_per_atom": 11, "magnetic_order": "none"}, "notes_on_the_results": {"notes": ["The plasma frequency is 3.16 eV in the ab plane and 2.53 along c, with a root mean square of 2.96. On their own k-mesh, these sums have 0.25 states per eV and atom at the Fermi level.", "The resistivity times λ is 28.9 × 10⁻¹⁶ Ω m² in the ab plane and 42.4 along c, with a harmonic mean of 32.3.", "The remaining notes are on the crystal's structure and ground state.", "The crystal lies 11 meV per atom above another structure of this formula, one from the Materials Project in space group I4_1md."]}, "run_times": {"this_property": ["r²SCAN single point with band energies (12 atoms, 300 k-points, bands at 32 k-points): 32 s on 4 vCPUs (Intel Xeon).", "r²SCAN single point with band energies, 6 runs (12 atoms, 300 k-points): from 7 s (bands at 90 k-points) to 21 s (bands at 320 k-points) on 16 vCPUs, summing to 82 s.", "BoltzTraP2, band interpolation and Boltzmann transport, 4 runs (12 atoms, 9 bands): from 5 s (32 irreducible k-points) to 6 s (480 irreducible k-points) on 4 vCPUs, summing to 21 s.", "Together these used 25 vCPU-minutes."]}}